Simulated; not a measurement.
{"formula": "HgCd2Se3", "space_group": "Cc", "property": "Raman spectrum", "method": {"name": "harmonic modes at Γ, from force constants by displacements in r²SCAN+rVV10, and Born charges and Raman tensors by perturbation theory in r²SCAN, with Placzek's formula for a powder's areas at 532 nm and 300 K, off resonance", "program": "The DFT code, with our own scripts for the modes, their symmetries and their areas", "known_error": "In our tests on 40 insulators, half of 110 measured Raman lines were met within 1.4%, and nine in ten within 7%."}, "notes": ["Strongest means of largest area. Widths aren't calculated, and a narrow line may stand taller.", "Only a few kinds of bond are examined in naming a mode's motion, so it may also stretch others.", "Stability away from Γ wasn't calculated.", "The values leave out spin–orbit coupling.", "The remaining notes are on the crystal's structure and ground state.", "With spin–orbit coupling a gap in r²SCAN+rVV10 is usually too narrow, so it needn't be nearer the real one than the gap without."], "caution": "Some of these results are doubtful; see the notes after them.", "values": {"lines_allowed_by_symmetry": 33, "strongest_line_cm-1": null, "strongest_line_percent_of_area": null, "strongest_line_efficiency_1e-9_per_cm_per_sr": null, "total_efficiency_1e-9_per_cm_per_sr": null, "lines": [{"frequency_cm-1": 21, "symmetry": "A″", "area_percent_of_strongest": null, "kinetic_energy_and_motion": "Hg 66%, Se 20%"}, {"frequency_cm-1": 22, "symmetry": "A′", "area_percent_of_strongest": null, "kinetic_energy_and_motion": "Hg 60%, Se 22%, Cd 19%"}, {"frequency_cm-1": 29, "symmetry": "A′", "area_percent_of_strongest": null, "kinetic_energy_and_motion": "Hg 43%, Cd 35%, Se 22%"}, {"frequency_cm-1": 29, "symmetry": "A″", "area_percent_of_strongest": null, "kinetic_energy_and_motion": "Hg 48%, Cd 30%, Se 22%"}, {"frequency_cm-1": 33, "symmetry": "A′", "area_percent_of_strongest": null, "kinetic_energy_and_motion": "Cd 50%, Hg 25%, Se 25%"}, {"frequency_cm-1": 39, "symmetry": "A″", "area_percent_of_strongest": null, "kinetic_energy_and_motion": "Cd 57%, Se 26%, Hg 17%"}, {"frequency_cm-1": 44, "symmetry": "A″", "area_percent_of_strongest": null, "kinetic_energy_and_motion": "Cd 47%, Hg 32%, Se 20%"}, {"frequency_cm-1": 46, "symmetry": "A′", "area_percent_of_strongest": null, "kinetic_energy_and_motion": "Cd 57%, Se 24%, Hg 19%"}, {"frequency_cm-1": 51, "symmetry": "A′", "area_percent_of_strongest": null, "kinetic_energy_and_motion": "Cd 64%, Se 25%"}, {"frequency_cm-1": 52, "symmetry": "A″", "area_percent_of_strongest": null, "kinetic_energy_and_motion": "Cd 67%, Se 25%"}, {"frequency_cm-1": 104, "symmetry": "A″", "area_percent_of_strongest": null, "kinetic_energy_and_motion": "Cd 46%, Hg 42%"}, {"frequency_cm-1": 108, "symmetry": "A′", "area_percent_of_strongest": null, "kinetic_energy_and_motion": "Cd 54%, Hg 31%"}, {"frequency_cm-1": 114, "symmetry": "A′", "area_percent_of_strongest": null, "kinetic_energy_and_motion": "Cd 66%, Hg 21%"}, {"frequency_cm-1": 114, "symmetry": "A″", "area_percent_of_strongest": null, "kinetic_energy_and_motion": "Cd 67%, Hg 20%"}, {"frequency_cm-1": 119, "symmetry": "A″", "area_percent_of_strongest": null, "kinetic_energy_and_motion": "Cd 73%, Se 16%"}, {"frequency_cm-1": 148, "symmetry": "A′", "area_percent_of_strongest": null, "kinetic_energy_and_motion": "Se 71%, Cd 17%; stretches Hg–Se"}, {"frequency_cm-1": 152, "symmetry": "A″", "area_percent_of_strongest": null, "kinetic_energy_and_motion": "Se 69%, Cd 23%; stretches Hg–Se and Cd–Se"}, {"frequency_cm-1": 154, "symmetry": "A′", "area_percent_of_strongest": null, "kinetic_energy_and_motion": "Se 63%, Cd 32%; stretches Cd–Se and Hg–Se"}, {"frequency_cm-1": 161, "symmetry": "A″", "area_percent_of_strongest": null, "kinetic_energy_and_motion": "Se 77%; stretches Hg–Se"}, {"frequency_cm-1": 162, "symmetry": "A′", "area_percent_of_strongest": null, "kinetic_energy_and_motion": "Se 84%; stretches Hg–Se"}, {"frequency_cm-1": 169, "symmetry": "A″", "area_percent_of_strongest": null, "kinetic_energy_and_motion": "Se 90%; stretches Hg–Se and Cd–Se"}, {"frequency_cm-1": 170, "symmetry": "A′", "area_percent_of_strongest": null, "kinetic_energy_and_motion": "Se 84%, Cd 15%; stretches Cd–Se"}, {"frequency_cm-1": 171, "symmetry": "A″", "area_percent_of_strongest": null, "kinetic_energy_and_motion": "Se 81%, Cd 17%; stretches Cd–Se"}, {"frequency_cm-1": 173, "symmetry": "A′", "area_percent_of_strongest": null, "kinetic_energy_and_motion": "Se 86%; stretches Cd–Se"}, {"frequency_cm-1": 173, "symmetry": "A″", "area_percent_of_strongest": null, "kinetic_energy_and_motion": "Se 80%, Cd 19%; stretches Cd–Se"}, {"frequency_cm-1": 178, "symmetry": "A′", "area_percent_of_strongest": null, "kinetic_energy_and_motion": "Se 69%, Cd 30%; stretches Cd–Se"}, {"frequency_cm-1": 181, "symmetry": "A′", "area_percent_of_strongest": null, "kinetic_energy_and_motion": "Se 71%, Cd 29%; stretches Cd–Se"}, {"frequency_cm-1": 182, "symmetry": "A″", "area_percent_of_strongest": null, "kinetic_energy_and_motion": "Se 72%, Cd 27%; stretches Cd–Se"}, {"frequency_cm-1": 186, "symmetry": "A″", "area_percent_of_strongest": null, "kinetic_energy_and_motion": "Se 86%; stretches Cd–Se"}, {"frequency_cm-1": 191, "symmetry": "A′", "area_percent_of_strongest": null, "kinetic_energy_and_motion": "Se 77%, Cd 21%; stretches Cd–Se"}, {"frequency_cm-1": 191, "symmetry": "A″", "area_percent_of_strongest": null, "kinetic_energy_and_motion": "Se 78%, Cd 21%; stretches Cd–Se"}, {"frequency_cm-1": 193, "symmetry": "A″", "area_percent_of_strongest": null, "kinetic_energy_and_motion": "Se 77%, Cd 22%; stretches Cd–Se"}, {"frequency_cm-1": 193, "symmetry": "A′", "area_percent_of_strongest": null, "kinetic_energy_and_motion": "Se 77%, Cd 22%; stretches Cd–Se"}], "optical_modes_by_where_symmetry_allows_them": {"Raman and infrared": "16A′ + 17A″"}, "mean_electronic_permittivity": 8.32}, "structure": {"cell": {"a": 7.488, "b": 12.97, "c": 7.495, "beta": 109.52}, "sites": [["Hg", "4a", 0, 0.0839, 0], ["Cd", "4a", 0.0005, 0.25, 0.5007], ["Cd", "4a", 0.4986, 0.083, 0.5007], ["Se", "4a", 0.3732, 0.4159, 0.1234], ["Se", "4a", 0.3744, 0.2486, 0.627], ["Se", "4a", 0.3773, 0.0836, 0.127]], "relaxed_in": "r²SCAN+rVV10", "starting_structure": "a calculated one from the Alexandria database"}, "ground_state": {"method": "r²SCAN+rVV10", "program": "dft", "energy_above_hull_meV_per_atom": 12, "magnetic_order": "none"}, "notes_on_the_results": {"notes": ["In r²SCAN+rVV10 the least direct gap is only 0.43 eV, under our limit of 0.7 eV, below which a response of third order depends strongly on the gap, and may not be converged. So the lines' areas are unsettled, and nothing that rests on them counts as a value.", "Its lines under 50 cm⁻¹ aren't counted among the strongest, in the shares or in the efficiencies. They lie close to the laser's own line, and their areas go nearly as the inverse square of an unsure frequency. As calculated, and in percent of the strongest line above 50 cm⁻¹, those areas are 10 at 21, 197 at 22, 768 at 29, 222 at 29, 554 at 33, 97 at 39, 415 at 44 and 40 at 46 cm⁻¹.", "By the unsettled areas, the line of largest area above 50 cm⁻¹, at 51 cm⁻¹ and of symmetry A′, has an efficiency of 168 × 10⁻⁹ per cm and steradian, and 18% of the area of all the transverse lines above 50 cm⁻¹. Together, they have 957 × 10⁻⁹ per cm and steradian.", "In the vibration at 51 cm⁻¹, with the largest move of an atom taken as 0.1 Å, the first-order changes of length include −0.02 to +0.02 Å for Cd–Se (2.64 Å long) and −0.02 to +0.02 Å for Hg–Se (2.66 to 2.67 Å long).", "For the three strongest lines above 50 cm⁻¹ by the unsettled areas, the sites with at least 15% of the kinetic energy are: Cd2 (45%) and Cd1 (19%) in the A′ line at 51 cm⁻¹; Hg (31%), Cd2 (28%) and Cd1 (26%) in the A′ line at 108 cm⁻¹; Se1 (45%) and Se2 (21%) in the A″ line at 152 cm⁻¹. An element's sites are numbered in the structure's order.", "With a least direct gap of only 0.43 eV in r²SCAN+rVV10, the Raman strengths are rough, and in our test a gap of 1.2 eV gave ZnO the wrong strongest line. They grow fast as a gap narrows, so any error in the gap shows in them, and a laser of 2.33 eV that is near the real gap, or above it, gives other strengths, by resonance.", "Polar modes are given at their transverse frequencies, with only the Raman area that is scattered within about 15 cm⁻¹ of those. Their longitudinal and oblique waves scatter at other frequencies, up to 199 cm⁻¹, and are left out of the lines, the total and the shares.", "The remaining notes are on the crystal's structure and ground state.", "In r²SCAN+rVV10, a gap as narrow as this crystal's is often half the real one, or less."]}, "run_times": {"this_property": ["r²SCAN+rVV10 finite-difference Γ-point phonons with their ground state (12 atoms, 5×5×5 k-mesh): 9.3 min on 16 vCPUs (AMD EPYC).", "r²SCAN DFPT permittivity and Born charges with their ground state (12 atoms, 5×5×5 k-mesh, further k-points of its own for the field's response): 3.6 min on 16 vCPUs (AMD EPYC).", "r²SCAN DFPT Raman tensors and χ⁽²⁾ with their ground state (12 atoms, 3×3×3 k-mesh, 6×6×6 k-mesh for the density and further k-points of its own for the field's response): 53 min on 16 vCPUs (AMD EPYC).", "Together these used 17 vCPU-hours."]}}